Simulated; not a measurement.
{"formula": "Y2Nb3Ge4", "space_group": "Pnma", "property": "electric field gradients and quadrupole couplings", "method": {"name": "r²SCAN", "program": "dft", "known_error": "In our tests on 74 crystals, 83 quadrupole couplings of various elements lay typically 10% from the measured ones, and within 25% four times in five, though small ones can be far off."}, "notes": ["The gradients are for atoms at rest. Vzz is the tensor's principal value of largest size. A coupling is the size of eQVzz/h, for the isotope's tabulated quadrupole moment Q (Stone, IAEA, INDC(NDS)-0833, 2021). A site's number counts its element's sites in the structure's order."], "caution": "Some of these results are doubtful; see the notes after them.", "structure": {"cell": {"a": 6.994, "b": 13.542, "c": 7.183}, "sites": [["Y", "8d", 0.0027, 0.0956, 0.174], ["Nb", "4c", 0.1647, 0.25, 0.5138], ["Nb", "8d", 0.1594, 0.627, 0.3277], ["Ge", "4c", 0.0404, 0.25, 0.8783], ["Ge", "4c", 0.3051, 0.25, 0.135], ["Ge", "8d", 0.1735, 0.0416, 0.5389]], "relaxed_in": "r²SCAN", "starting_structure": "a calculated one from the Materials Project"}, "values": {"sites": {"Y": {"Vzz_1e21_V_per_m2": -2.21, "asymmetry": 0.49}, "Nb1": {"Vzz_1e21_V_per_m2": -2.67, "asymmetry": 0.83, "Vzz_axis": "towards a neighbouring Ge", "isotope": "93Nb", "quadrupole_coupling_size_MHz": 20.7, "highest_NQR_line_MHz": 3.25}, "Nb2": {"Vzz_1e21_V_per_m2": 4.05, "asymmetry": 0.61, "Vzz_axis": "at 49° to its shortest bond (to Ge)", "isotope": "93Nb", "quadrupole_coupling_size_MHz": 31.4, "highest_NQR_line_MHz": 5.07}, "Ge1": {"Vzz_1e21_V_per_m2": 6.75, "asymmetry": 0.09, "isotope": "73Ge", "quadrupole_coupling_size_MHz": 32.0, "highest_NQR_line_MHz": 5.32}, "Ge2": {"Vzz_1e21_V_per_m2": 10.2, "asymmetry": 0.16, "isotope": "73Ge", "quadrupole_coupling_size_MHz": 48.1, "highest_NQR_line_MHz": 8.0}, "Ge3": {"Vzz_1e21_V_per_m2": 7.68, "asymmetry": 0.74, "isotope": "73Ge", "quadrupole_coupling_size_MHz": 36.4, "highest_NQR_line_MHz": 5.79}}}, "ground_state": {"method": "r²SCAN", "program": "dft", "energy_above_hull_meV_per_atom": 0, "magnetic_order": "none"}, "notes_on_the_results": {"notes": ["By Löwdin's projections, Nb1's d orbitals hold 4.35 electrons, and dxy + dx²−y² − (dxz + dyz)/2 − dz² is −0.03, with z along the axis of Vzz; Nb2's d orbitals hold 4.36 electrons, and dxy + dx²−y² − (dxz + dyz)/2 − dz² is +0.03, with z along the axis of Vzz. These counts move charge from anions to cations, so they compare only between sites with like neighbours, and to about 0.03 electron. A positive imbalance makes Vzz more positive, but uneven p orbitals, which aren't counted, often outweigh it.", "At Y, Ge1, Ge2 and Ge3, a coarser mesh of k-points may change the gradient by up to a quarter, or by 0.04 × 10²¹ V/m² where it is small.", "Where the asymmetry is near 1, Vzz's sign and axis say little."]}, "run_times": {"this_property": ["r²SCAN single point with electric field gradients, 2 runs (36 atoms): 29 s (72 k-points) and 38 s (150 k-points) on 16 vCPUs (AMD EPYC).", "r²SCAN single point (36 atoms, 144 k-points): 56 s on 16 vCPUs (AMD EPYC).", "Together these used 33 vCPU-minutes."]}}